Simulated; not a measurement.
{"step": "cyclo[CCCHCHCHCH]* → cyclo[CCCCHCHCH]* + H*", "face": "RuAl(100)", "about": "Part of a network of reactions for the thermal atomic layer deposition of RuAl on itself. The slab was cut from the crystal at rev-vdW-DF2's lattice (a = 2.993 Å), and is 8.8 Å thick, with its lowest 57% of atoms held and Al outermost. In rev-vdW-DF2 it had the lowest surface energy of 8 endings of 5 low-index faces that aren't polar, each in its smallest cell, at chemical potentials midway between those of the film's equilibria with its two neighbouring solids. In rev-vdW-DF2's tests of this slab with Cl, CO and an adatom, a finer k-mesh than the energies' moved an energy of adsorption by up to 0.02 eV (0.9%), a wider cell (where the site was the same) by 0.02 eV (0.9%), and more held layers by 0.02 eV (1.2%), where the percentages are of those energies' mean size.", "method": "Plane-wave PAW DFT in our DFT code. rev-vdW-DF2 made the structures and vibrations, from starts that learned potentials proposed, and r²SCAN+rVV10, optB88-vdW and RPBE are single points on those structures. optB88-vdW is close kin to rev-vdW-DF2, so their agreement shows little, and RPBE has no dispersion, so it binds large fragments too weakly. A star marks what is adsorbed. Each fragment is alone in its cell on a clean face, where a film that grows is crowded and rough. Energies are electronic, with no zero-point energy unless they say so. The slab is Al48Ru36, with its lowest 48 atoms held, in a cell of 1.07 nm² by 27.5 Å, with a dipole correction. Its k-mesh is 2×2 shifted for structures and 3×3 for energies, which are extrapolated from a Gaussian smearing of 0.2 eV. Each energy had a search for lower electronic states. rev-vdW-DF2's also tested for a magnet, and the other methods have spin only where it found one. Wavenumbers are with the slab held still, so by the reduced mass the stretch of a bond to one of its atoms is too low, by up to about half where that atom is much the lighter. Reactants and products are each at their lowest found, and apart, from runs that aren't among those timed here. Atoms count as bonded within 1.22 times the sum of their covalent radii plus 0.1 Å, and hollows of different stacking aren't told apart.", "search": "The learned potential PET-MAD began 18 scans and 40 guesses with the bonds half made, and refined the lowest, which it also tried at 24 other places. Another learned potential climbed from 32 copies of the lowest tops. DFT tried 1 of the lowest paths, and a lower one may exist. Moves between sites and conformers are taken to be faster than the step. One calculator jumped between all these structures, which is the likely cause of any warning on its trajectory's energy.", "known_errors": ["Against 15 barriers of small molecules on Ru, Rh, Ir and NiAl, derived from measurements (three are those of functionals that match molecular beams, one of them RPBE), the mean absolute error was 0.41 eV (46% of the mean size) in rev-vdW-DF2, 0.50 (55%) in r²SCAN+rVV10, 0.35 (39%) in optB88-vdW and 0.16 (18%) in RPBE. On average rev-vdW-DF2 put the 7 from the gas 0.56 eV (77%) too low, the 5 splittings on the surface 0.29 eV (31%) too low and the 3 recombinations 0.28 eV (22%) too high. In rev-vdW-DF2, 29 differences between them of over 0.2 eV (0.87 on average) were 58% off, and 86% had the right sign. So rev-vdW-DF2 missed our pass mark (0.2 eV and 25%, with differences under 50% off and 85% right in sign). RPBE met it. Trends between faces are barely tested. No measured case had a halogen, a precursor or a large ligand, or was on Mo or a silicide.", "A random 162 steps were searched again on PET-MAD alone, about three times as hard and from another seed. In rev-vdW-DF2 its top was over 0.1 eV lower (about 14% of a typical barrier) in 24, and that much higher in 11. Only 10 of the lower ones were converged saddles that lead to the products, and those were at most 0.5 eV lower.", "As a test of the program alone, VASP made r²SCAN+rVV10 single points on the same structures for 1099 steps of smaller fragments without spin. Its barriers differed from our DFT code's by a mean 0.004 eV (0.6% of their mean size), and by at most 0.03."], "outcome": "The top is a saddle that was converged on DFT's forces, with a negative curvature along its mode. DFT relaxations from its two sides gave the structures before and after it. Those could stop at 0.05 eV/Å, so either may be a shelf and no true minimum.", "top_above_the_reactants_eV": {"rev-vdW-DF2": 1.61, "r²SCAN+rVV10": 1.48, "optB88-vdW": 1.81, "RPBE": 2.02, "range": "0.54 eV, 31% of their mean size (0.33 eV without RPBE)"}, "reaction_energy_eV": {"rev-vdW-DF2": 0.65, "r²SCAN+rVV10": 0.7, "optB88-vdW": 0.69, "RPBE": 0.93, "range": "0.28 eV, 38% of their mean size (0.05 eV without RPBE)", "signs": "agree"}, "rates": {"about": "By transition-state theory, at kT/h over the highest in free energy of the top and the two sides, with no tunnelling, diffusion or count of equivalent paths. Where two fragments meet, a constant is per site, and is to be multiplied by both coverages. The adsorbate's atoms vibrate harmonically on a rigid slab, with imaginary modes and those under 50 cm⁻¹ raised to that, which understates the entropy of what is loosely bound.", "°C": [200, 300, 400], "forward": {"rev-vdW-DF2_zero_point_change_to_the_top_eV": -0.19, "rev-vdW-DF2_prefactor_over_the_top_at_300_°C_per_s": "2.8e+12", "log10_rate_constant_per_s": {"rev-vdW-DF2": [-2.7, 0.0, 1.9], "r²SCAN+rVV10": [-1.4, 1.1, 2.8], "optB88-vdW": [-4.8, -1.8, 0.4], "RPBE": [-7.1, -3.6, -1.2], "range": [5.7, 4.7, 4.0], "range_without_RPBE": [3.4, 2.9, 2.4]}}, "backward": {"rev-vdW-DF2_zero_point_change_to_the_top_eV": -0.04, "rev-vdW-DF2_prefactor_over_the_top_at_300_°C_per_s": "3.7e+12", "log10_rate_constant_per_s": {"rev-vdW-DF2": [2.7, 4.5, 5.7], "r²SCAN+rVV10": [4.5, 5.9, 6.9], "optB88-vdW": [1.0, 3.0, 4.5], "RPBE": [1.3, 3.3, 4.7], "range": [3.5, 2.9, 2.4], "range_without_RPBE": [3.5, 2.9, 2.4]}}}, "in_rev-vdW-DF2": {"apart": {"cyclo[CCCHCHCHCH]*": "C to 1 Al (×2)", "cyclo[CCCCHCHCH]*": "C to 4 Al and 1 Ru; C to 1 Al (×2)", "H*": "H to 1 Al"}, "along_the_path": {"before": {"eV_against_the_top_on_the_structures_mesh": -1.55, "parting_C3–H4_Å": 1.1, "bonded": "C to 1 Al (×2)"}, "top": {"eV_against_the_top_on_the_structures_mesh": 0.0, "parting_C3–H4_Å": 1.47, "bonded": "C to 1 Al (×2); C to 3 Al and 1 Ru; H to 1 Al"}, "after": {"eV_against_the_top_on_the_structures_mesh": -0.93, "parting_C3–H4_Å": 2.6, "bonded": "C to 1 Al (×2); C to 4 Al and 1 Ru; H to 1 Ru"}}, "at_the_top": {"bonds_to_the_slab_Å": {"C1–Al(s)": [1.98], "C2–Al(s)": [2.18, 2.46, 2.47], "C2–Ru(s)": [2.25], "C3–Al(s)": [2.03], "H4–Al(s)": [1.87]}, "own_bonds_Å": {"C1–C2": 1.43, "C2–C3": 1.44, "C3–C5": 1.41, "C5–C7": 1.4, "C1–C9": 1.4, "C7–C9": 1.41}, "bader_charge_e": -2.05, "bader_charges_e": {"C1": -0.63, "C2": -0.68, "C3": -0.58, "C5": -0.03, "C7": -0.03, "C9": -0.03}, "work_function_eV": {"clean": 3.36, "with_it": 3.5}, "d_band_centre_of_the_bonded_atoms_when_clean_eV": -1.24, "largest_move_of_a_slab_atom_Å": 0.24, "wavenumbers_cm-1": "1266i 72 149 160 223 272 276 419 436 611 651 700 740 872 915 929 953 987 1038 1115 1158 1190 1258 1298 1373 1476 1506 3039 3045 3072", "structure_Å": "C1 0.00 0.00 1.86; C2 0.10 -1.22 1.11; C3 0.10 -2.50 1.78; H4 -0.75 -3.32 0.91; C5 -0.02 -2.54 3.18; H6 -0.02 -3.49 3.71; C7 -0.13 -1.34 3.90; H8 -0.23 -1.38 4.99; C9 -0.11 -0.09 3.25; H10 -0.21 0.81 3.86; Al(s) -0.02 1.08 0.20; Ru(s) 0.37 -1.13 -1.12; Al(s) -1.76 -1.47 0.01; Al(s) 0.94 -3.30 0.11"}}, "run_times": ["a search for a fragment's poses with the learned potential PET-MAD (94 atoms): 652 s on 16 vCPUs (AMD EPYC).", "a search for a step's saddles with the learned potential PET-MAD (94 atoms): 1,318 s on 16 vCPUs (AMD EPYC).", "rev-vdW-DF2 search for a saddle and its ends in our DFT code, with the learned potential PET-MAD choosing the steps (94 atoms): 584 s on 16 vCPUs (AMD EPYC).", "rev-vdW-DF2 relaxation of a slab in our DFT code (84 atoms): 28 s on 16 vCPUs (AMD EPYC).", "rev-vdW-DF2 single point on a slab in our DFT code, with a search for lower electronic states, 3 runs (84 to 94 atoms): 16 to 300 s each on 16 vCPUs (AMD EPYC).", "r²SCAN+rVV10 single point on a slab in our DFT code, with a search for lower electronic states, 2 runs (84 to 94 atoms): 105 to 192 s each on 16 vCPUs (AMD EPYC).", "optB88-vdW single point on a slab in our DFT code, with a search for lower electronic states, 2 runs (84 to 94 atoms): 30 to 53 s each on 16 vCPUs (AMD EPYC).", "RPBE single point on a slab in our DFT code, with a search for lower electronic states, 2 runs (84 to 94 atoms): 25 to 46 s each on 16 vCPUs (AMD EPYC).", "searches for saddles and their ends with a learned potential, and not DFT (94 atoms): 32 s on one shared H100.", "rev-vdW-DF2 force constants of an adsorbate by finite differences in our DFT code, 2 runs (94 atoms): 461 to 580 s each on 16 vCPUs (AMD EPYC)."]}